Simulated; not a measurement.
{"formula": "Ca3Y2ScTe6", "space_group": "C2/m", "property": "optical response and colour of a metal", "method": {"name": "r²SCAN+rVV10", "program": "dft", "known_error": "In our tests on 21 metals, its reflectance near 633 nm missed the measured one by 4 percentage points in the median, but by 19 to 28 in copper, TiN and AuAl₂, and in an earlier test by 38 in VN."}, "notes": ["The spectrum is that of independent particles, without local fields or spin–orbit coupling. The free electrons' damping isn't calculated, but taken as 0.1 eV. The transitions between bands are smeared by 0.1 eV, and their lifetimes, which would smooth peaks and dips, are left out.", "A reflectance is a flat surface's at normal incidence, and the colour is that of its mirror reflection in daylight. They and ε are means over polarisations. The film is free-standing and has that mean ε, and the sunlight is AM1.5G. The sphere is far smaller than the wavelength, and a value for a range is a mean over photon energy. The dip is the lowest clear local minimum from 390 to 750 nm, and its place is only rough.", "The lowest plasmon is taken as the first energy at which ε₁ rises through zero with an ε₂ under 2, or under 5 if that zero is sharp. The strongest peak of energy loss can lie far higher."], "values": {"unscreened_plasma_energy_of_free_electrons_eV": 3.61, "least_unscreened_plasma_energy_over_polarisations_eV": 2.89, "polarisation_of_plasmon_and_onset": "in the direction in which the crystal conducts best", "lowest_plasmon_eV": 1.56, "interband_onset_eV": null, "width_of_clear_window_above_plasmon_eV": 0.0, "reflectance_percent": {"450 nm": 22, "550 nm": 14, "633 nm": 11, "650 nm": 11}, "permittivity_at_633_nm": {"ε1": 2.7, "ε2": 1.9}, "dip_in_reflectance": {"wavelength_nm": 650, "reflectance_percent": 11}, "interband_ε2": {"0.5 eV": 2.1, "0.75 eV": 1.2, "1 eV": 7.2, "1.25 eV": 4.0, "1.5 eV": 2.5, "2 eV": 1.7, "3 eV": 3.2, "5 eV": 9.2}, "colour_CIELAB": {"L*": 44, "a*": 0, "b*": -16, "C*": 16}, "sunlight_absorbed_by_an_opaque_piece_percent": 65, "daylight_through_a_10_nm_film_percent": 82, "width_of_hyperbolic_range_eV": 0.1, "absorption_of_a_small_sphere_in_water_um2_per_um3": {"400 to 700 nm": 7.3, "700 to 1350 nm": 22}, "mean_interband_ε2_from_800_to_2500_nm": 3.4}, "structure": {"cell": {"a": 19.13, "b": 4.34, "c": 8.793, "beta": 104.37}, "sites": [["Ca", "2a", 0, 0, 0], ["Ca", "4i", 0.3317, 0, 0.6656], ["Y", "4i", 0.3346, 0, 0.1683], ["Sc", "2c", 0, 0, 0.5], ["Te", "4i", 0.1619, 0, 0.5826], ["Te", "4i", 0.1677, 0, 0.0815], ["Te", "4i", 0.4997, 0, 0.7376]], "relaxed_in": "r²SCAN+rVV10", "starting_structure": "a calculated one from the Alexandria database"}, "ground_state": {"method": "r²SCAN+rVV10", "program": "dft", "energy_above_hull_meV_per_atom": 44, "magnetic_order": "none"}, "notes_on_the_results": {"notes": ["The free electrons' plasma energy is 3.61 eV (4.0 at 44° from a, 3.8 along b and 2.9 at 29° from c). The plasmon is given for light polarised in the direction in which the crystal conducts best. With the transitions between bands, the lowest plasmon lies at 1.56 eV, where that polarisation's ε₁ rises through zero and ε₂, with the free electrons' part, is 1.9.", "Up to 8 eV, the mean ε₂ of the transitions between bands has local peaks of 7.5 at 1.1 eV and 9.7 at 5.4 eV. For light polarised in the direction in which the crystal conducts best, the ε₂ of the transitions between bands is already over 1 at 0.3 eV, the lowest energy that is looked at, so no onset is given. It is over 1 at the plasmon, so no clear window, in which it would stay under 1, opens there.", "At 633 nm, depending on the polarisation, the reflectance runs from 8 to 15%, a contrast of 7 points.", "Between 0.5 and 5 eV, a small sphere of it in water absorbs with its most prominent peak at 1.33 eV, where its cross-section for each volume is 46 μm² per μm³ and ε is −3.0 + 2.2i for the polarisation that absorbs most. The sphere's plasmon needs ε₁ near −3.5 and a small ε₂.", "From 0.83 eV to 0.93 eV the crystal is hyperbolic: ε₁ is negative for one polarisation and positive for another, and in both larger in size than ε₂. The loss matters least at 0.88 eV, where ε is −14 + 3.6i at 50° from a and 7.8 + 5.3i at 36° from c. Its lower end is set by the positive ε₁, and just beyond it ε is 3.1 + 3.4i at 36° from c. Its upper end is set by the positive ε₁, and just beyond it ε is 10 + 11i at 36° from c."]}, "run_times": {"this_property": ["r²SCAN+rVV10 single point with independent-particle optics (12 atoms, 200 k-points, 100-point k-mesh for the optics, 207 bands, k·p interpolation between the k-points): 1.9 min on 16 vCPUs (Intel Xeon)."]}}